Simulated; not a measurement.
{"formula": "Cu4Zn3", "space_group": "I4/mmm", "property": "relaxed structure and formation energy", "method": {"name": "r²SCAN", "program": "dft", "known_error": "On alloys and other crystals with few anions or none in our tests, it missed measured formation enthalpies by 0.05 eV per atom and volumes by 1.5% on average. Its competing phases and elements may have used any of our builds. Put on one zero, their energies agreed within 0.13 meV per atom in nine of ten, but about one magnetic run in fifty ended in another state."}, "notes": ["A learned potential took the relaxation's first steps, and DFT finished it. No distortion of lower symmetry was looked for, except any that an order of spins or orbitals brings, so the crystal may be unstable against one.", "The hull is built from a list of measured and predicted phases of these elements, in the same method. Most of those were relaxed by a learned potential and then loosely by DFT, which in a few left the potential's cell as it was.", "In our tests the cohesive energies of 22 transition metals missed by 0.4 eV per atom on average, and a compound carries its elements' errors in proportion.", "The states at the Fermi level are averaged over about 0.1 eV.", "A label such as Cu1 counts that element's sites, in the structure's order.", "The formation energy is relative to fcc Cu and hcp Zn."], "caution": "Some of these results are doubtful; see the notes after them.", "structure": {"cell": {"a": 2.948, "c": 19.926}, "sites": [["Cu", "4e", 0, 0, 0.1393], ["Cu", "4e", 0, 0, 0.4293], ["Zn", "2a", 0, 0, 0], ["Zn", "4e", 0, 0, 0.2909]], "relaxed_in": "r²SCAN", "before_relaxation": {"source": "a calculated one from the Alexandria database", "space_group": "I4/mmm", "cell": {"a": 3.026, "c": 19.822}, "sites": [["Cu", "4e", 0, 0, 0.1391], ["Cu", "4e", 0, 0, 0.4296], ["Zn", "2a", 0, 0, 0], ["Zn", "4e", 0, 0, 0.291]]}}, "values": {"formation_energy_eV_per_atom": -0.063, "energy_above_hull_meV_per_atom": 38, "cohesive_energy_eV_per_atom": 2.92, "band_gap_eV": 0.0, "states_at_fermi_level_per_eV_per_atom": 0.25, "unenhanced_sommerfeld_coefficient_mJ_per_K2_per_mol_of_atoms": 0.6, "density_g_per_cm3": 8.63, "volume_Å3_per_atom": 12.37, "magnetic_order": "none", "dimensions_of_bonding": 3, "is_polar": false, "nearest_neighbours_Å": {"Cu–Cu": 2.49, "Cu–Zn": 2.51}, "neighbours": {"Cu1": "4 Cu at 2.49 Å and 6 Zn (4 at 2.51, 1 at 2.78 and 1 at 3.02 Å) [4 more Cu at 2.95 Å]", "Cu2": "9 Cu (4 at 2.49, 1 at 2.82 and 4 at 2.95 Å) and 5 Zn (4 at 2.52 and 1 at 2.76 Å)", "Zn1": "10 Cu (8 at 2.52 and 2 at 2.78 Å) and 4 Zn at 2.95 Å", "Zn2": "6 Cu (4 at 2.51, 1 at 2.76 and 1 at 3.02 Å) and 8 Zn (4 at 2.65 and 4 at 2.95 Å)"}, "lowest_mixture_of_other_formulas": [{"formula": "Cu3Zn", "space_group": "Pm-3m", "share_of_atoms": 0.511, "formation_energy_eV_per_atom": -0.076, "structure_is_by_analogy": true}, {"formula": "Cu5Zn8", "space_group": "I-43m", "share_of_atoms": 0.489, "formation_energy_eV_per_atom": -0.126, "structure_is_from": "the Materials Project"}], "energy_above_that_mixture_meV_per_atom": 38}, "notes_on_the_results": {"notes": ["In a separate calculation of its elastic constants at 0 K, a strain lowered the structure's energy, so it came out mechanically unstable. These values are for it undistorted.", "Another structure of this formula, one from Alexandria in space group Immm, lies 29 meV per atom below the crystal. That structure has a formation energy of −0.092 eV per atom and 12.3 Å³ per atom, and is listed with 7 atoms in its primitive cell. On its own mesh of k-points, that structure's gap is zero in r²SCAN.", "No lower state came from starting with parallel spins."]}, "run_times": {"relaxation_and_ground_state": ["The learned potential PET-MAD, first guess at the structure, which DFT may not use (7 atoms): 10 s on 4 vCPUs (AMD EPYC).", "r²SCAN single point, 5 runs (7 atoms): from 6 s (400 k-points, light settings) to 9 s (1,152 k-points) on 4 vCPUs (Intel Xeon), summing to 41 s.", "r²SCAN relaxation (7 atoms, 484 k-points, 9 steps): 24 s on 4 vCPUs (Intel Xeon).", "r²SCAN relaxation (7 atoms, 1,152 k-points, 6 steps): 13 s on 16 vCPUs (Intel Xeon).", "r²SCAN single point with band energies (7 atoms, 484 k-points, bands at 245 k-points): 24 s on 4 vCPUs (Intel Xeon).", "Together these used 10 vCPU-minutes."]}}